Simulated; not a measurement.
{"formula": "Y2Ag3SnS6", "space_group": "C2/m", "property": "orbital make-up of the electronic states", "method": {"name": "r²SCAN, with Löwdin's projections of the states", "program": "our DFT code", "known_error": "In our tests on 61 crystals, our DFT code and VASP agreed within 0.05 eV on a centre and 1 point on a share nine times in ten, but another choice of orbitals often changes a share by 10 to 60% of itself, and typically moves a centre by 0.1 eV, or by 0.3 for an early metal's d and 0.7 for a metal's p."}, "notes": ["Our DFT code projects the states on free atoms' orbitals, made orthogonal by Löwdin's method, and our own script averages over energy, so counts and shares are approximate.", "A shell's centre is the mean energy of the middle 80% of its filled states, over all its element's atoms, and its marks are the means around their 10% and 90% points. Its count includes its share of the bonds, so a formally empty shell has one too.", "Energies are from the Fermi level, and states are counted down to −12 eV, or −17 for Y 4d, Sn 5s, Sn 5p and S 3p. A shell may have gaps between its marks, so its centre is a mean and needn't be a level. Weight in a distant band can pull a mark far out, and the centre too.", "Densities of states are of both spins, and are converged to about 5%, except beside narrow peaks and in dips. Those at the Fermi level are averaged over about 0.1 eV, so beside a steep edge they take in its tail.", "The rest of the states lies in shells that aren't named, such as most elements' outer s, or in no orbital, as between the atoms. Most metals' empty p shells aren't projected on, so their neighbours' counts and shares take in part of that weight.", "The d shell of Y is wide enough to take in part of the neighbours' states, so its weight in the filled states and at the Fermi level can be too high.", "These states are calculated without spin–orbit coupling, which would split Sn 5p."], "structure": {"cell": {"a": 17.397, "b": 3.932, "c": 7.583, "beta": 100.49}, "sites": [["Ag", "2a", 0, 0, 0], ["Ag", "4i", 0.3237, 0, 0.6627], ["Y", "4i", 0.3349, 0, 0.1642], ["Sn", "2c", 0, 0, 0.5], ["S", "4i", 0.1596, 0, 0.5813], ["S", "4i", 0.1736, 0, 0.0879], ["S", "4i", 0.4973, 0, 0.2442]], "relaxed_in": "r²SCAN", "starting_structure": "a calculated one from the Alexandria database"}, "values": {"filled_shells": {"Ag 4d": {"electrons_per_atom": 9.8, "centre_eV": -3.62, "lower_mark_eV": -4.7, "upper_mark_eV": -1.9}, "Y 4d": {"electrons_per_atom": 1.8, "centre_eV": null, "lower_mark_eV": null, "upper_mark_eV": -1.6}, "Sn 5s": {"electrons_per_atom": 1.6, "centre_eV": -6.25, "lower_mark_eV": -11.1, "upper_mark_eV": -0.5}, "Sn 5p": {"electrons_per_atom": 1.8, "centre_eV": null, "lower_mark_eV": null, "upper_mark_eV": -1.9}, "S 3p": {"electrons_per_atom": 4.8, "centre_eV": -3.32, "lower_mark_eV": -5.2, "upper_mark_eV": -1.3}}, "states_at_the_fermi_level_per_eV_per_atom": 0.17, "mean_states_per_eV_per_atom_in_ranges_from_the_fermi_level": {"−1.5 to 0 eV": 0.39, "−0.3 to 0 eV": 0.18, "0 to 0.3 eV": 0.15, "0 to 1.5 eV": 0.056}, "shares_at_the_fermi_level_percent": {"S 3p": 46, "Sn 5s": 26, "Y 4d": 9, "Ag 4d": 8, "Sn 5p": 1, "the rest": 9}, "states_at_the_fermi_level_per_eV_per_atom_of_its_element": {"Ag 4d": 0.054, "Y 4d": 0.098, "Sn 5s": 0.53, "Sn 5p": 0.031, "S 3p": 0.16}}, "ground_state": {"method": "r²SCAN", "program": "our DFT code", "energy_above_hull_meV_per_atom": 53, "magnetic_order": "none"}, "notes_on_the_results": {"notes": ["Part of Y 4d lies far down, among the s bands, which pull its lower mark down to −13.0 eV, and can pull its centre too, which comes out at −4.59 eV, so neither is given as a value.", "Part of Sn 5p lies far down, among the s bands, which pull its lower mark down to −13.3 eV, and can pull its centre too, which comes out at −5.88 eV, so neither is given as a value.", "Within 1.5 eV of the Fermi level the density of states, per eV and atom and averaged over about 0.1 eV, is highest (0.92) at −1.15 eV. Within 1.5 eV of the Fermi level it is lowest (0.000) at +1.30 eV.", "The remaining notes are on the crystal's structure and ground state.", "The ground state's Fermi level lies about 0.9 eV below a gap of about 0.9 eV, with 1 hole between them for every 12 atoms."]}, "run_times": {"this_property": ["Our DFT code, r²SCAN single point with density of states (12 atoms, 405 k-points, 2,601-point k-mesh for the density of states): 75 s on 16 vCPUs (AMD EPYC)."]}}